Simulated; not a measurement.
{"formula": "Ti2Ni2GaBi", "space_group": "I-42d", "property": "orbital make-up of the electronic states", "method": {"name": "r²SCAN, with Löwdin's projections of the states", "program": "our DFT code", "known_error": "In our tests on 61 crystals, our DFT code and VASP agreed within 0.05 eV on a centre and 1 point on a share nine times in ten, but another choice of orbitals often changes a share by 10 to 60% of itself, and typically moves a centre by 0.1 eV, or by 0.3 for an early metal's d and 0.7 for a metal's p."}, "notes": ["Our DFT code projects the states on free atoms' orbitals, made orthogonal by Löwdin's method, and our own script averages over energy, so counts and shares are approximate.", "A shell's centre is the mean energy of the middle 80% of its filled states, over all its element's atoms, and its marks are the means around their 10% and 90% points. Its count includes its share of the bonds, so a formally empty shell has one too.", "Energies are from the valence-band top, and states are counted down to −12 eV, or −17 for Ti 3d, Ga 4s, Ga 4p, Bi 6s and Bi 6p. A shell may have gaps between its marks, so its centre is a mean and needn't be a level. Weight in a distant band can pull a mark far out, and the centre too.", "The shares of the highest filled and the lowest empty state are means over any states that are degenerate with them. Those within 0.3 eV can differ, since a flatter band nearby can outweigh that state.", "The rest of the states lies in shells that aren't named, such as most elements' outer s, or in no orbital, as between the atoms. Most metals' empty p shells aren't projected on, so their neighbours' counts and shares take in part of that weight.", "These states are calculated without spin–orbit coupling, which would split Bi 6p.", "The remaining notes are on the crystal's structure and ground state.", "Without spin–orbit coupling, the gap in r²SCAN of a compound of Pb, Bi or Po can be far wider than the real one, as it is in PbTe and Bi₂Te₃."], "structure": {"cell": {"a": 5.861, "c": 11.673}, "sites": [["Ti", "8c", 0, 0, 0.24], ["Ni", "8d", 0.2344, 0.25, 0.125], ["Ga", "4a", 0, 0, 0], ["Bi", "4b", 0, 0, 0.5]], "relaxed_in": "r²SCAN", "starting_structure": "a calculated one from the Open Quantum Materials Database"}, "values": {"filled_shells": {"Ti 3d": {"electrons_per_atom": 2.9, "centre_eV": -1.6, "lower_mark_eV": -4.3, "upper_mark_eV": -0.3}, "Ni 3d": {"electrons_per_atom": 8.8, "centre_eV": -2.24, "lower_mark_eV": -3.3, "upper_mark_eV": -1.3}, "Ga 4s": {"electrons_per_atom": 1.3, "centre_eV": -6.48, "lower_mark_eV": -7.5, "upper_mark_eV": -3.3}, "Ga 4p": {"electrons_per_atom": 2.7, "centre_eV": -2.15, "lower_mark_eV": -4.8, "upper_mark_eV": -0.4}, "Bi 6s": {"electrons_per_atom": 1.6, "centre_eV": -11.79, "lower_mark_eV": -12.3, "upper_mark_eV": -7.9}, "Bi 6p": {"electrons_per_atom": 3.8, "centre_eV": -3.5, "lower_mark_eV": -5.3, "upper_mark_eV": -0.9}}, "shares_within_0.3_eV_of_the_valence_band_top_percent": {"Ti 3d": 69, "Ga 4p": 13, "Ni 3d": 8, "Bi 6p": 3, "the rest": 6}, "shares_within_0.3_eV_of_the_conduction_band_bottom_percent": {"Ti 3d": 55, "Ni 3d": 29, "Ga 4p": 9, "Bi 6p": 4, "the rest": 3}, "shares_of_the_highest_filled_state_percent": {"Ti 3d": 87, "Ga 4p": 2, "Ni 3d": 2, "Bi 6p": 1, "the rest": 7}, "shares_of_the_lowest_empty_state_percent": {"Ti 3d": 48, "Ni 3d": 34, "Ga 4p": 11, "Bi 6p": 3, "the rest": 4}}, "ground_state": {"method": "r²SCAN", "program": "our DFT code", "energy_above_hull_meV_per_atom": 0, "magnetic_order": "none"}, "run_times": {"this_property": ["Our DFT code, r²SCAN single point with density of states (12 atoms, 6×6×6 k-mesh, 11×11×11 k-mesh for the density of states): 36 s on 16 vCPUs (AMD EPYC)."]}}